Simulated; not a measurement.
{"material": "amorphous Si₅₇N₂₈H₁₅ at 2.643 g/cm³", "family": "covalent amorphous films", "design": {"base": "Si", "second": "H", "second_percent": 15, "third": "N", "third_percent": 28, "fourth": null, "fourth_percent": 0, "packing": 104}, "nominal_atomic_percent": {"H": 15.0, "N": 28.0, "Si": 57.0}, "method": "One cell of this glass, which learned potentials quenched from the melt and DFT then relaxed. One cell's values scatter about the glass's. Springs hindered gas molecules from forming while it was hot, and where there is Si they also hinder any O from bonding to C or H. The density is an input. So fast a quench leaves far more dangling bonds than a real film has, and the composition may really crystallise or unmix. VASP then calculated the cells in r²SCAN+rVV10 at one k-point, without spin. A cell counts as relaxed if no force is over 0.15 eV/Å. A learned potential proposes how the ions follow a strain or a field, and directions in which it slides are pinned. That can leave one cell's modulus a fifth too high. The moduli are Voigt's averages, an upper bound. Neighbours are counted within 0.4 Å of the sum of their covalent radii but not across four-membered rings, and their means are over the atoms other than hydrogen. The mean bond length averages each kind of bond's median, and leaves out bonds to hydrogen. The formation energy is from the elements' crystals and molecules, whose runs had their own cutoff and k-meshes, with no correction. The electrons' responses are plain r²SCAN's. The spectrum is of independent electrons on a finer mesh, with the empty bands raised by HSE06's shift. The index is at 633 nm, from ε∞ in a finite field, with that spectrum's dispersion. A defect's absorption can pull a cell's index below √ε∞.", "check_against_measurements": {"summary": "Against measurements on deposited films, at their measured densities, this method's mean error, and its root-mean-square error in a change, were: Young's modulus 15% high and 31% (9 cases, and 4 with no value); index 31% high and 76% (10 cases, and 7 with no value); dielectric constant κ 4% low and 23% (13 cases, and 1 with no value). Over amorphous materials of all sorts, they were 1% high and 2% for 50 bond lengths, and 1% high and 13% for 53 coordination numbers. The index did no better than predicting no change. No formation energy or thermal conductivity was compared.", "properties": {"Young's modulus": {"bar": "missed, with an error in a change of 31%, against a bar of 22% and 143% for predicting no change", "least_change_taken_as_resolved": "37%"}, "dielectric constant κ": {"bar": "missed, with an error in a change of 23%, against a bar of 15% and 40% for predicting no change", "least_change_taken_as_resolved": "27%"}, "mean bond length": {"bar": "missed, with an error in a change of 2.7% among films, against a bar of 2% and 22% for predicting no change", "least_change_taken_as_resolved": "4%"}, "mean coordination number": {"bar": "missed, with an error in a change of 13% (15% among films), against a bar of 10% and 69% for predicting no change", "least_change_taken_as_resolved": "17%"}}, "failed": {"refractive index": "an error in a change of 76%, against a bar of 3.5% and 18% for predicting no change"}}, "atoms_in_the_cell": {"H": 17, "N": 31, "Si": 64}, "density_g_per_cm3": 2.643, "youngs_modulus_gpa": 159.912, "mean_coordination": 3.674, "mean_bond_length_angstrom": 1.996, "formation_energy_ev_per_atom": -0.371, "pressure_gpa": 6.063, "static_dielectric_constant": 13.362, "refractive_index": 3.371, "bulk_modulus_gpa": 118.175, "shear_modulus_gpa": 62.737, "electronic_dielectric_constant": 9.409, "hse06_gap_between_levels_at_gamma_ev": 1.092, "failures": [], "structure_from_the_learned_potential": {"cubic_cell_side_angstrom": 11.221, "positions_angstrom": {"H": [[4.084, 0.936, 0.348], [2.26, 0.489, 0.687], [9.625, 5.807, 2.507], [1.794, 2.065, 1.028], [0.551, 6.131, 3.494], [7.997, 6.533, 10.183], [9.175, 0.495, 9.075], [8.711, 9.362, 2.607], [4.53, 2.455, 1.244], [9.802, 1.125, 6.677], [10.123, 4.526, 8.294], [0.215, 7.443, 1.584], [4.513, 2.079, 5.649], [11.187, 6.171, 8.845], [9.123, 7.335, 0.989], [8.827, 11.027, 5.1], [11.033, 4.934, 4.668]], "N": [[4.55, 8.25, 2.988], [5.116, 0.316, 3.864], [5.545, 5.929, 7.612], [7.636, 0.607, 2.939], [8.441, 3.392, 6.678], [6.177, 4.815, 5.622], [10.622, 2.448, 10.328], [8.433, 0.953, 0.215], [3.118, 1.895, 3.482], [9.58, 2.195, 4.414], [6.986, 1.624, 5.304], [4.852, 5.491, 0.88], [7.858, 4.176, 9.401], [5.395, 3.284, 3.513], [5.727, 10.308, 1.506], [4.213, 8.496, 0.026], [7.61, 5.031, 1.026], [8.04, 4.255, 3.799], [8.687, 9.706, 1.646], [6.182, 6.111, 3.189], [8.443, 6.046, 7.125], [10.25, 4.921, 5.313], [0.678, 2.982, 3.221], [10.051, 5.169, 10.924], [10.299, 0.7, 2.225], [6.608, 7.731, 1.109], [6.586, 7.532, 5.504], [6.881, 9.25, 3.833], [2.837, 4.164, 2.096], [9.655, 3.297, 1.713], [8.203, 8.763, 10.243]], "Si": [[9.878, 0.915, 10.516], [0.164, 9.286, 4.058], [1.858, 2.609, 4.441], [2.51, 1.515, 9.668], [10.57, 9.454, 7.648], [8.143, 8.393, 0.695], [4.772, 4.922, 10.462], [5.261, 0.079, 0.14], [1.614, 4.011, 7.932], [7.244, 2.189, 6.891], [5.195, 8.686, 1.401], [9.995, 6.339, 6.285], [11.077, 10.199, 10.964], [10.697, 3.689, 0.35], [1.911, 10.468, 9.92], [2.61, 6.692, 5.494], [9.815, 8.569, 5.619], [2.749, 4.375, 5.878], [4.486, 10.144, 7.684], [7.65, 0.605, 8.461], [2.676, 3.964, 10.011], [8.757, 4.635, 2.288], [4.828, 9.573, 9.962], [2.359, 10.622, 1.699], [2.083, 10.267, 4.998], [0.106, 10.523, 2.093], [0.452, 2.208, 8.915], [1.644, 0.994, 6.141], [6.796, 9.969, 7.422], [1.592, 9.009, 8.125], [1.393, 3.36, 1.629], [10.923, 6.535, 10.308], [5.998, 7.707, 3.879], [8.722, 0.203, 1.699], [1.893, 6.579, 10.988], [6.975, 1.302, 10.571], [5.098, 6.749, 9.028], [10.392, 2.27, 2.913], [9.057, 3.702, 5.089], [2.662, 7.041, 8.822], [10.968, 0.585, 7.408], [3.128, 8.789, 6.411], [4.907, 4.54, 6.759], [6.769, 8.564, 9.259], [9.877, 8.639, 9.749], [8.322, 1.031, 4.447], [3.159, 7.187, 3.229], [4.037, 3.001, 2.503], [7.524, 9.008, 5.44], [3.524, 1.063, 7.655], [0.885, 7.461, 2.916], [3.441, 0.183, 3.512], [8.709, 4.508, 7.943], [6.342, 10.694, 3.052], [5.456, 1.857, 4.557], [2.512, 8.824, 0.221], [5.249, 2.611, 7.955], [6.327, 6.073, 1.488], [0.943, 6.165, 7.375], [6.392, 4.6, 3.988], [6.343, 3.378, 9.829], [3.266, 5.698, 1.514], [6.811, 6.173, 6.483], [8.35, 5.22, 10.689]]}}, "structure_relaxed_by_dft": {"cubic_cell_side_angstrom": 11.221, "positions_angstrom": {"H": [[4.098, 0.922, 0.512], [2.219, 0.507, 0.587], [9.626, 5.838, 2.498], [1.805, 2.062, 1.046], [0.573, 6.109, 3.528], [8.029, 6.538, 10.174], [9.225, 0.492, 9.05], [8.811, 9.334, 2.592], [4.532, 2.517, 1.198], [9.793, 1.137, 6.664], [10.123, 4.536, 8.295], [0.216, 7.428, 1.625], [4.532, 2.14, 5.644], [11.196, 6.113, 8.858], [9.142, 7.321, 0.974], [8.841, 11.01, 5.105], [11.045, 4.93, 4.709]], "N": [[4.55, 8.256, 3.016], [5.105, 0.32, 3.851], [5.506, 5.901, 7.587], [7.637, 0.603, 2.938], [8.427, 3.382, 6.68], [6.178, 4.81, 5.599], [10.62, 2.421, 10.333], [8.432, 0.914, 0.2], [3.142, 1.921, 3.468], [9.571, 2.198, 4.415], [6.978, 1.617, 5.292], [4.843, 5.484, 0.869], [7.844, 4.165, 9.4], [5.405, 3.291, 3.48], [5.76, 10.296, 1.508], [4.204, 8.497, 0.068], [7.605, 5.028, 1.025], [8.049, 4.26, 3.788], [8.708, 9.69, 1.638], [6.186, 6.114, 3.182], [8.413, 6.04, 7.13], [10.238, 4.923, 5.328], [0.686, 2.968, 3.216], [10.054, 5.148, 10.941], [10.288, 0.708, 2.222], [6.613, 7.723, 1.113], [6.591, 7.528, 5.5], [6.878, 9.25, 3.836], [2.811, 4.201, 2.109], [9.652, 3.298, 1.72], [8.189, 8.755, 10.229]], "Si": [[9.882, 0.883, 10.513], [0.166, 9.311, 4.056], [1.877, 2.619, 4.428], [2.552, 1.508, 9.649], [10.597, 9.469, 7.632], [8.147, 8.378, 0.693], [4.732, 4.888, 10.454], [5.243, 0.071, 0.174], [1.6, 4.074, 7.963], [7.235, 2.169, 6.883], [5.205, 8.682, 1.422], [9.971, 6.351, 6.3], [11.095, 10.174, 10.958], [10.702, 3.668, 0.357], [1.948, 10.482, 9.924], [2.593, 6.681, 5.522], [9.818, 8.577, 5.606], [2.745, 4.334, 5.91], [4.518, 10.164, 7.672], [7.646, 0.596, 8.465], [2.621, 3.904, 10.103], [8.766, 4.651, 2.283], [4.776, 9.584, 9.978], [2.341, 10.698, 1.667], [2.101, 10.258, 4.986], [0.114, 10.551, 2.091], [0.48, 2.215, 8.918], [1.655, 0.987, 6.111], [6.823, 9.948, 7.425], [1.632, 9.062, 8.114], [1.394, 3.358, 1.621], [10.922, 6.512, 10.304], [6.002, 7.704, 3.882], [8.714, 0.187, 1.702], [1.878, 6.65, 11.022], [6.964, 1.293, 10.577], [5.046, 6.713, 9.009], [10.389, 2.275, 2.923], [9.051, 3.707, 5.09], [2.631, 7.07, 8.821], [10.966, 0.611, 7.388], [3.166, 8.781, 6.402], [4.911, 4.506, 6.716], [6.712, 8.571, 9.285], [9.87, 8.624, 9.726], [8.326, 1.021, 4.447], [3.163, 7.188, 3.259], [4.04, 3.037, 2.473], [7.537, 8.999, 5.435], [3.54, 1.059, 7.615], [0.893, 7.455, 2.959], [3.43, 0.201, 3.488], [8.7, 4.502, 7.942], [6.341, 10.694, 3.058], [5.447, 1.868, 4.536], [2.506, 8.869, 0.271], [5.243, 2.601, 7.943], [6.315, 6.066, 1.482], [0.903, 6.198, 7.347], [6.402, 4.6, 3.97], [6.33, 3.366, 9.844], [3.267, 5.73, 1.524], [6.787, 6.169, 6.482], [8.347, 5.213, 10.691]]}}, "run_times": ["melt and quenches on learned NEPs in LAMMPS, and an anneal on PET-MAD-S 1.6, 6 runs (111 to 112 atoms): 3,337 to 4,588 s each on 4 vCPUs (AMD EPYC, Intel Xeon).", "r²SCAN+rVV10 relaxation in VASP, 6 runs (111 to 112 atoms): 277 to 722 s each on 16 vCPUs (AMD EPYC).", "r²SCAN response to a field in VASP, with no result: 66 s on 16 vCPUs (AMD EPYC).", "r²SCAN+rVV10 elastic constants in VASP, 6 runs (111 to 112 atoms): 583 to 1,576 s each on 16 vCPUs (AMD EPYC, Intel Xeon).", "HSE06 levels in VASP, 4 runs (111 to 112 atoms): 97 to 166 s each on 16 vCPUs (AMD EPYC, Intel Xeon).", "r²SCAN optical spectrum in VASP, 4 runs (111 to 112 atoms): 312 to 821 s each on 16 vCPUs (AMD EPYC, Intel Xeon).", "r²SCAN response to a field in VASP, 3 runs (111 to 112 atoms): 855 to 1,987 s each on 16 vCPUs (AMD EPYC, Intel Xeon).", "r²SCAN+rVV10 force constants in VASP, 3 runs (111 to 112 atoms): 536 to 571 s each on 16 vCPUs (AMD EPYC, Intel Xeon)."]}